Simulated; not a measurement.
{"formula": "Hf4MnIr2", "space_group": "R-3m", "property": "relaxed structure and formation energy", "method": {"name": "r²SCAN", "program": "our DFT code", "known_error": "On alloys and other crystals with few anions or none in our tests, it missed measured formation enthalpies by 0.05 eV per atom and volumes by 1.5% on average. Its competing phases and elements may have used any of our builds. Put on one zero, their energies agreed within 0.13 meV per atom in nine of ten, but about one magnetic run in fifty ended in another state."}, "notes": ["A learned potential took the relaxation's first steps, and DFT finished it. No distortion of lower symmetry was looked for, except any that an order of spins or orbitals brings, so the crystal may be unstable against one.", "The values with spin–orbit coupling rest on a further run, with no atom moved. All the others leave it out. In our tests on six compounds, our DFT code and VASP differed by 0.01 eV per atom on average in the coupling's effect on the formation energy.", "The hull is built from a list of measured and predicted phases of these elements, in the same method. Most of those were relaxed by a learned potential and then loosely by DFT, which in a few left the potential's cell as it was.", "In our tests the cohesive energies of 22 transition metals missed by 0.4 eV per atom on average, and a compound carries its elements' errors in proportion.", "The states at the Fermi level are averaged over about 0.1 eV.", "A label such as Hf1 counts that element's sites, in the structure's order.", "The formation energy is relative to hcp Hf, antiferromagnetic δ-Mn (lower in r²SCAN than its usual form) and fcc Ir.", "Our list of phases has no other structure of this formula, so none was compared."], "structure": {"cell": {"a": 4.525, "c": 22.096}, "sites": [["Hf", "6c", 0, 0, 0.1251], ["Hf", "6c", 0, 0, 0.376], ["Mn", "3a", 0, 0, 0], ["Ir", "6c", 0, 0, 0.2505]], "relaxed_in": "r²SCAN", "before_relaxation": {"source": "a calculated one from the Alexandria database", "space_group": "R-3m", "cell": {"a": 4.546, "c": 22.112}, "sites": [["Hf", "6c", 0, 0, 0.1252], ["Hf", "6c", 0, 0, 0.376], ["Mn", "3a", 0, 0, 0], ["Ir", "6c", 0, 0, 0.2504]]}}, "values": {"formation_energy_eV_per_atom": -0.656, "energy_above_hull_meV_per_atom": 58, "cohesive_energy_eV_per_atom": 6.79, "band_gap_eV": 0.0, "states_at_fermi_level_per_eV_per_atom": 0.56, "unenhanced_sommerfeld_coefficient_mJ_per_K2_per_mol_of_atoms": 1.31, "density_g_per_cm3": 14.66, "volume_Å3_per_atom": 18.66, "magnetic_order": "none", "formation_energy_with_spin_orbit_eV_per_atom": -0.671, "band_gap_with_spin_orbit_eV": 0.0, "states_at_fermi_level_with_spin_orbit_per_eV_per_atom": 0.56, "dimensions_of_bonding": 3, "is_polar": false, "nearest_neighbours_Å": {"Hf–Ir": 2.76, "Hf–Mn": 2.76}, "neighbours": {"Hf1": "1 Mn at 2.76 Å, 4 Ir at 2.77 Å and 6 Hf at 3.19 Å", "Hf2": "4 Ir (3 at 2.76 and 1 at 2.77 Å), 3 Mn at 2.78 Å and 6 Hf (3 at 3.19 and 3 at 3.22 Å)", "Mn": "8 Hf (2 at 2.76 and 6 at 2.78 Å) and 6 Ir at 3.19 Å", "Ir": "8 Hf (3 at 2.76 and 5 at 2.77 Å) and 3 Mn at 3.19 Å"}, "lowest_mixture_of_other_formulas": [{"formula": "Hf2Ir", "space_group": "Pnma", "share_of_atoms": 0.643, "formation_energy_eV_per_atom": -0.812, "structure_is_from": "OQMD"}, {"formula": "HfMn2", "space_group": "P6_3/mmc", "share_of_atoms": 0.214, "formation_energy_eV_per_atom": -0.192, "structure_is_from": "the Materials Project"}, {"formula": "HfIr", "space_group": "Cmcm", "share_of_atoms": 0.143, "formation_energy_eV_per_atom": -1.053, "structure_is_by_analogy": true}], "energy_above_that_mixture_meV_per_atom": 58}, "notes_on_the_results": {"notes": ["No lower state came from starting with parallel or opposed spins."]}, "run_times": {"relaxation_and_ground_state": ["The learned potential PET-OMat, first guess at the structure, which DFT may not use (7 atoms): 13 s on 4 vCPUs (AMD EPYC).", "Our DFT code, r²SCAN single point, 9 runs: from 9 s (7 atoms, 256 k-points, light settings) to 42 s (14 atoms, 128 k-points, spin-polarised, light settings) on 4 vCPUs (AMD EPYC), summing to 2.8 min.", "Our DFT code, r²SCAN single point, 4 runs (14 atoms, 128 k-points, spin-polarised, light settings): 20 to 27 s each on 16 vCPUs (AMD EPYC), summing to 97 s.", "Our DFT code, r²SCAN relaxation (7 atoms, 256 k-points, 5 steps): 16 s on 4 vCPUs (AMD EPYC).", "Our DFT code, r²SCAN relaxation, 6 runs (spin-polarised, 8 steps): from 20 s (7 atoms, 256 k-points) to 47 s (14 atoms, 120 k-points) on 16 vCPUs (AMD EPYC), summing to 3.6 min.", "Our DFT code, r²SCAN single point with band energies (7 atoms, 392 k-points, bands at 180 k-points): 27 s on 4 vCPUs (AMD EPYC).", "Our DFT code, r²SCAN single point with density of states (7 atoms, 196 k-points, 1,568-point k-mesh for the density of states): 20 s on 4 vCPUs (AMD EPYC).", "Our DFT code, r²SCAN+SOC single point with density of states (7 atoms, 196 k-points, 1,568-point k-mesh for the density of states): 24 s on 16 vCPUs (AMD EPYC).", "Together these used 1.8 vCPU-hours."]}}